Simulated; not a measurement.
{"formula": "Rb2MoO2F4", "space_group": "Ama2", "property": "point defect", "of": {"defect": "O vacancy"}, "method": {"name": "r²SCAN supercell at one k-point, searched from several starting structures in PBEsol, corrected for its size, and set against HSE06's band edges", "program": "VASP 6.6.1, with our DFT code for the band edges and the permittivity, our DFT code for the search for higher spins, and pydefect 0.10.1 for the correction", "known_error": "Seven anion vacancies' levels were 0.6 eV from measured ones on average; formation energies were 0.5 eV off for Schottky and Frenkel pairs, nearly all in halides, and a like calculation of neutral oxygen vacancies was 0.8 eV off."}, "notes": ["Charges from +2 to 0 were calculated, in a supercell of 72 atoms whose images lie 10.4 Å apart. There, at one mean-value k-point, away from Γ, VASP relaxed six defect structures with PBEsol, and then, with r²SCAN, the best at each charge that the defect held. A relaxation stops, often at its first step in the second functional, once it is predicted to gain under 4 meV more in the first or 8 meV in the second, and that gain is counted. One that runs out of steps may have up to 50 meV left. The size correction (after Kumagai and Oba) uses a static permittivity of 6.1 to 7.8 by axis.", "The remaining notes are on the crystal's structure and ground state.", "In a wide-gap oxide of Ti, V, Nb, Ta, Mo or W, the gap in r²SCAN is typically 0 to 15% below the measured edge of absorption, by our tests."], "caution": "Some of these results are doubtful; see the notes after them.", "structure": {"cell": {"a": 7.06, "b": 14.106, "c": 6.044}, "sites": [["Rb", "4b", 0.25, 0.0475, 0], ["Rb", "4b", 0.25, 0.2282, 0.4877], ["Mo", "4b", 0.25, 0.385, 0.0106], ["O", "8c", 0.0619, 0.3839, 0.1918], ["F", "4b", 0.25, 0.018, 0.458], ["F", "4b", 0.25, 0.2475, 0.974], ["F", "8c", 0.0694, 0.378, 0.7449]], "relaxed_in": "r²SCAN", "starting_structure": "a calculated one from the Materials Project"}, "values": {"host_band_gap_eV": 5.11, "stable_charges": [2, 1, 0], "further_charges_may_be_stable": true, "transition_levels": [{"charges": "+2/+1", "above_valence_band_eV": 1.52, "below_conduction_band_eV": 3.59}, {"charges": "+1/0", "above_valence_band_eV": 4.28, "below_conduction_band_eV": 0.83}], "formation_energy_with_fermi_level_at_valence_band_top_eV": {"+2": -4.01, "+1": -2.48, "0": 1.8}, "formation_energy_with_fermi_level_in_mid_gap_eV": 0.07, "growth_for_these_energies": {"favours_the_defect": "most", "chemical_potentials_from_elements_at_0_K_eV": {"O": -2.51}, "in_equilibrium_with": ["solid RbF from the Materials Project", "solid Rb₃Mo₂O₄F₅ (structure by analogy)", "solid Rb₂MoOF₅ from Alexandria"]}, "opposite_growth": {"chemical_potentials_from_elements_at_0_K_eV": {"O": -1.1}, "in_equilibrium_with": ["O₂ gas at 1000 K and 1 bar"], "adds_to_formation_energy_eV": 1.41}, "unpaired_electrons": {"+2": 0, "+1": 1, "0": 2}, "capture_of_a_carrier": {"charge_before": 2, "captures": "electron", "zero_phonon_line_eV": 3.59, "relaxation_energy_eV": 1.38, "mean_phonon_energy_meV": 61, "huang_rhys_factor": 22.8, "classical_barrier_to_nonradiative_capture_eV": 0.88, "emission_peak_if_radiative_eV": 2.21, "emission_width_at_300_K_eV": 0.75}}, "ground_state": {"method": "r²SCAN", "program": "our DFT code", "energy_above_hull_meV_per_atom": 0, "magnetic_order": "none"}, "notes_on_the_results": {"notes": ["Aligned by the mean electrostatic potential, HSE06's valence-band top lies 0.81 eV below r²SCAN's, and its conduction-band bottom 0.44 eV above r²SCAN's, whose gap is 3.86 eV with the supercell's settings. Unless it is said below, a deep level stays put while those edges move, so its depth changes by that edge's shift.", "At a charge of +2, one F atom nearby moves 1.7 Å towards the site, and then has 1 Mo at 1.86 Å, while 2 other F atoms move 1.0 to 1.2 Å. At a charge of +1, with one unpaired electron and 82% of the atoms' spin on one Mo, one F atom nearby moves 1.8 Å towards the site, and then has 1 Mo at 1.91 Å, while one other F atom moves 1.1 Å. At a charge of 0, with two unpaired electrons and 82% of the atoms' spin on two Mo, one F atom nearby moves 1.5 Å towards the site, and then has 1 Mo at 1.93 Å and 1 Rb at 2.80 Å, while 2 other F atoms move 0.9 to 1.2 Å.", "Where a closed shell's last filled and first empty orbitals lay close in energy and were at least partly localised, our DFT code relaxed it in r²SCAN both without spin and as a triplet. For the charge of 0, where they lay 0.05 eV apart, the triplet was then relaxed in VASP too, and there it lies 0.39 eV lower than the closed shell, and so takes its place. No state with opposed spins and no net moment was sought.", "At a charge of +2 the defect can capture an electron from the conduction-band bottom, which frees 3.59 eV. The atoms then move, by 4.2 amu^½ Å in mass-weighted distance, and give 1.38 eV to phonons, so the emission peaks at 2.21 eV. Of that relaxation, 0.54 eV is the correction for the cell's size, mostly for the ions' polarisation beyond it. The motion and its forces are only those within the cell. By the forces that set off that motion, the phonons' mean energy is 61 meV, and so the Huang–Rhys factor is 23. That makes the band 0.68 eV wide at half its height in the cold, and 0.75 eV at 300 K. The two states' parabolas cross 0.88 eV up, which is the classical barrier to capture without light. Any error in HSE06's gap passes into these energies. Stiff modes rule the phonons' mean energy, so the Huang–Rhys factor is a lower bound. The electron is taken from its band's edge, though by this method it first traps itself in this crystal, by 1.09 eV, which would lower the zero-phonon line by as much. In our tests in GaN, this method's emission peaks were 0.15 to 0.9 eV too low.", "No run was made at a negative charge, since the search stops where PBEsol shows no level of the defect's own for more electrons, so such a state isn't ruled out.", "F₂ and O₂ are taken as no richer than at 1000 K and 1 bar, and all else is at 0 K. With the Fermi level less than 2.48 eV above the valence-band top its energy is below zero, so it would form until it had pushed the Fermi level back.", "Each charge's spin was chosen at a k-point that splits degenerate levels, and in PBEsol unless another came close there or a triplet was run as above, so a higher one may be the true one. Only the nearest neighbours are listed, so longer bonds may be left out. In such a compound of Mo, HSE06's gap may be too wide as well as too narrow, and the levels' depths err with it. The edges' error also passes into the formation energies of charged states, and of those with a shallow or localised carrier.", "Another form of this crystal is 1 meV per atom lower, so this one may be unstable to a distortion that this supercell can't hold."]}, "run_times": {"this_property": ["Our DFT code, r²SCAN single point (18 atoms, 36 k-points): 19 s on 4 vCPUs (Intel Xeon).", "Our DFT code, HSE06 single point with band energies (18 atoms, 3×3×3 k-mesh, bands at 2 k-points): 37 s on 16 vCPUs (AMD EPYC).", "Our DFT code, r²SCAN single point with band energies (18 atoms, 72 k-points, bands at 4 k-points): 32 s on 4 vCPUs (Intel Xeon).", "Our DFT code, r²SCAN DFPT Γ-point phonons, permittivity and Born charges with their ground state (18 atoms, 36 k-points, further k-points of its own for the field's response): 31 s on 16 vCPUs (AMD EPYC).", "pydefect, finite-size charge corrections, 8 runs: 2 to 3 s each on 4 vCPUs (AMD EPYC), summing to 21 s.", "Our DFT code, r²SCAN relaxation of a supercell's atoms, to compare its spins, 2 runs (71 atoms, 1 k-point): 2.4 min (5 steps) and 16 min (spin-polarised, 10 steps) on 4 vCPUs (Intel Xeon).", "Its runs, timed or not, include those on the perfect crystal, and any on an element, but not those behind its hull of competing phases."]}}